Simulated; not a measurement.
{"formula": "RbOs2O6", "space_group": "Fd-3m", "property": "sound speeds, the Debye temperature, and rough estimates of the thermal conductivity", "method": {"name": "Christoffel's equation for sound, starting from the crystal as relaxed in RPBE", "program": "dft", "run_in": "RPBE", "by_quantity": ["Debye temperature, longitudinal speed of sound, transverse speed of sound: RPBE, from the elastic constants"], "in_general": "The elastic constants, from strained cells in the ground state's own method, give the speeds and the Debye temperature. Cahill's model gives the conductivity of a glass, and Slack's formula a rough one for the crystal, with no scattering calculated and the anharmonicity guessed from Poisson's ratio. In our test on 51 measured crystals, with r²SCAN's elastic constants, Slack's was typically off by a factor of 2.6, either way. The ground state's own program gives the stresses. Our own scripts fit the elastic constants to them, and apply the published formulas."}, "structure": {"origin_choice": 2, "cell": {"a": 10.283}, "sites": [["Rb", "8a", 0.125, 0.125, 0.125], ["Os", "16d", 0.5, 0.5, 0.5], ["O", "48f", 0.4359, 0.125, 0.125]], "relaxed_in": "RPBE", "starting_structure": "a measured one from the Crystallography Open Database"}, "values": {"longitudinal_sound_speed_of_a_polycrystal_in_km/s": 5.83, "shear_sound_speed_of_a_polycrystal_in_km/s": 3.42, "Debye_mean_of_the_sound_speeds_in_km/s": 3.79, "highest_sound_speed_in_any_direction_in_km/s": 6.0, "lowest_sound_speed_in_any_direction_in_km/s": 3.12, "acoustic_impedance_of_a_polycrystal_in_MRayl": 40.0, "Debye_temperature_from_the_elastic_constants_in_K": 456, "least_lattice_thermal_conductivity_at_300_K_by_Cahill's_model_in_W/(m_K)": 1.01, "lattice_thermal_conductivity_at_300_K_by_Slack's_formula_in_W/(m_K)": null}, "notes_on_the_results": {"notes": ["Sound, from the elastic constants by the DFT code's RPBE: in a polycrystal 5.83 km/s lengthwise and 3.42 in shear, from a bulk modulus of 126 GPa, a shear modulus of 80.4 GPa and a density of 6.87 g/cm³. Its acoustic impedance is 40.0 MRayl.", "The three waves' speeds in km/s are 5.59, 3.64 and 3.64 along a. Over all directions they range from 3.12 to 6.00.", "Debye temperature: 456 K, from a mean speed of 3.79 km/s, which is over the single crystal's directions and weights the slowest waves most.", "Cahill's model gives 1.01 W/(m K) at 300 K for the conductivity that its lattice would have as a glass, which is roughly the least that it could have.", "In RPBE it is a metal, whose electrons carry and scatter heat, so Slack's estimate is left out."]}, "run_times": {"this_calculation": ["RPBE relaxation in a fixed cell for the elastic constants, 2 runs (18 atoms, 10×10×10 k-mesh, 5 steps): 47 to 73 s each on 16 vCPUs (AMD EPYC)."]}}